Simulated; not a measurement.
{"formula": "Ca6Ir2Ag", "space_group": "Immm", "property": "relaxed structure and formation energy", "method": {"name": "r²SCAN", "program": "our DFT code", "known_error": "On alloys and other crystals with few anions or none in our tests, it missed measured formation enthalpies by 0.05 eV per atom and volumes by 1.5% on average. Its competing phases and elements may have used any of our builds. Put on one zero, their energies agreed within 0.13 meV per atom in nine of ten, but about one magnetic run in fifty ended in another state."}, "notes": ["A learned potential took the relaxation's first steps, and DFT finished it. No distortion of lower symmetry was looked for, except any that an order of spins or orbitals brings, so the crystal may be unstable against one.", "The values with spin–orbit coupling rest on a further run, with no atom moved. All the others leave it out. In our tests on six compounds, our DFT code and VASP differed by 0.01 eV per atom on average in the coupling's effect on the formation energy.", "The hull is built from a list of measured and predicted phases of these elements, in the same method. Most of those were relaxed by a learned potential and then loosely by DFT, which in a few left the potential's cell as it was.", "In our tests the cohesive energies of 22 transition metals missed by 0.4 eV per atom on average, and a compound carries its elements' errors in proportion.", "The states at the Fermi level are averaged over about 0.1 eV.", "A label such as Ca1 counts that element's sites, in the structure's order.", "The formation energy is relative to fcc Ca, fcc Ir and fcc Ag.", "Our list of phases has no other structure of this formula, so none was compared."], "structure": {"cell": {"a": 9.592, "b": 9.629, "c": 10.792}, "sites": [["Ca", "8l", 0, 0.1724, 0.1585], ["Ca", "8m", 0.297, 0, 0.2466], ["Ca", "8n", 0.3217, 0.2841, 0], ["Ir", "4e", 0.1981, 0, 0], ["Ir", "4i", 0, 0, 0.3803], ["Ag", "2b", 0, 0.5, 0.5], ["Ag", "2d", 0.5, 0, 0.5]], "relaxed_in": "r²SCAN", "before_relaxation": {"source": "a calculated one from the Alexandria database", "space_group": "Immm", "cell": {"a": 9.614, "b": 9.625, "c": 10.866}, "sites": [["Ca", "8l", 0, 0.175, 0.159], ["Ca", "8m", 0.2965, 0, 0.246], ["Ca", "8n", 0.3206, 0.2855, 0], ["Ir", "4e", 0.1935, 0, 0], ["Ir", "4i", 0, 0, 0.3785], ["Ag", "2b", 0, 0.5, 0.5], ["Ag", "2d", 0.5, 0, 0.5]]}}, "values": {"formation_energy_eV_per_atom": -0.314, "energy_above_hull_meV_per_atom": 24, "cohesive_energy_eV_per_atom": 3.6, "band_gap_eV": 0.0, "states_at_fermi_level_per_eV_per_atom": 0.52, "unenhanced_sommerfeld_coefficient_mJ_per_K2_per_mol_of_atoms": 1.23, "density_g_per_cm3": 4.88, "volume_Å3_per_atom": 27.69, "magnetic_order": "none", "formation_energy_with_spin_orbit_eV_per_atom": -0.297, "band_gap_with_spin_orbit_eV": 0.0, "states_at_fermi_level_with_spin_orbit_per_eV_per_atom": 0.53, "dimensions_of_bonding": 3, "is_polar": false, "nearest_neighbours_Å": {"Ir–Ir": 2.58, "Ca–Ir": 2.83, "Ir–Ag": 2.9, "Ca–Ag": 3.23}, "neighbours": {"Ca1": "3 Ir (1 at 2.91 and 2 at 3.05 Å), 6 Ca at 3.32 to 3.69 Å and 1 Ag at 3.59 Å", "Ca2": "2 Ir at 2.83 and 3.19 Å, 2 Ag at 3.30 and 3.36 Å and 9 Ca at 3.43 to 3.89 Å", "Ca3": "3 Ir (1 at 2.98 and 2 at 2.99 Å), 2 Ag at 3.23 and 3.72 Å and 7 Ca at 3.42 to 3.82 Å", "Ir1": "8 Ca (2 at 2.83, 2 at 2.98 and 4 at 3.05 Å) and 1 Ag at 2.90 Å", "Ir2": "1 Ir at 2.58 Å and 8 Ca (2 at 2.91, 4 at 2.99 and 2 at 3.19 Å)", "Ag1": "2 Ir at 2.90 Å (180° apart) and 8 Ca (4 at 3.23 and 4 at 3.30 Å)", "Ag2": "12 Ca (4 at 3.36, 4 at 3.59 and 4 at 3.72 Å) [icosahedron]"}, "lowest_mixture_of_other_formulas": [{"formula": "Ca5Ir2", "space_group": "C2/c", "share_of_atoms": 0.778, "formation_energy_eV_per_atom": -0.347, "structure_is_from": "Alexandria"}, {"formula": "CaAg", "space_group": "Pnma", "share_of_atoms": 0.222, "formation_energy_eV_per_atom": -0.308, "structure_is_by_analogy": true}], "energy_above_that_mixture_meV_per_atom": 24}, "notes_on_the_results": {"notes": ["The CaAg in the mixture lies 2 meV per atom below a measured form, which is in space group Cmcm (COD 1509163).", "No lower state came from starting with parallel or opposed spins."]}, "run_times": {"relaxation_and_ground_state": ["The learned potential PET-MAD, first guess at the structure, which DFT may not use (18 atoms): 12 s on 4 vCPUs (Intel Xeon).", "Our DFT code, r²SCAN single point, 3 runs (18 atoms): from 11 s (72 k-points, light settings) to 49 s (3×3×3 k-mesh, spin-polarised) on 4 vCPUs (AMD EPYC), summing to 72 s.", "Our DFT code, r²SCAN single point, 8 runs: from 13 s (18 atoms, 192 k-points) to 36 s (36 atoms, 36 k-points, spin-polarised, light settings) on 16 vCPUs (AMD EPYC), summing to 3.2 min.", "Our DFT code, r²SCAN relaxation (18 atoms, 96 k-points, 5 steps): 17 s on 16 vCPUs (AMD EPYC).", "Our DFT code, r²SCAN single point with band energies (18 atoms, 96 k-points, bands at 95 k-points): 29 s on 16 vCPUs (AMD EPYC).", "Our DFT code, r²SCAN single point with density of states (18 atoms, 45 k-points, 360-point k-mesh for the density of states): 22 s on 16 vCPUs (AMD EPYC).", "Our DFT code, r²SCAN+SOC single point with density of states (18 atoms, 45 k-points, 360-point k-mesh for the density of states): 82 s on 16 vCPUs (Intel Xeon).", "Together these used 97 vCPU-minutes."]}}